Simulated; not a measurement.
{"material": "amorphous Ca₇₀Zr₂₀Mg₅P₅", "nominal_atomic_percent": {"Ca": 70.0, "Mg": 5.0, "P": 5.0, "Zr": 20.0}, "how_its_cells_were_made": "The learned potential PET-MAD-S 1.6 cooled 6 melts of about 100 atoms (starting temperature 1900 to 2000 K) at 21 to 22 K/ps, with its pressure corrected to DFT's, to 45% of their starting temperature, and then to 300 K in a few ps. VASP, in r²SCAN at one k-point, without spin, then relaxed each glass's atoms and volume at 0 K. So fast a quench leaves more disorder than a real glass has, and the composition may really crystallise or unmix.", "caution": "Some of these results are doubtful; see the notes after them.", "cell": "Number 5 of 6. One cell's values scatter about the glass's.", "atoms_in_the_cell": {"Ca": 69, "Mg": 5, "P": 4, "Zr": 20}, "structure": {"method": "A learned potential's quench, relaxed in r²SCAN by VASP.", "cubic_cell_side_angstrom": 15.286, "positions_angstrom": {"Ca": [[13.69, 14.94, 4.39], [7.81, 4.7, 2.09], [4.37, 9.87, 0.35], [9.76, 14.21, 14.14], [6.77, 8.47, 3.37], [10.55, 13.66, 2.56], [6.72, 2.52, 4.54], [9.85, 8.65, 6.89], [5.89, 1.94, 10.5], [11.06, 5.03, 14.8], [10.28, 1.64, 4.39], [10.47, 13.45, 6.38], [12.35, 1.2, 12.51], [5.52, 11.51, 10.06], [6.19, 5.78, 14.48], [1.27, 9.3, 2.8], [7.22, 11.07, 6.5], [8.5, 2.92, 13.02], [0.59, 2.12, 2.12], [13.43, 7.52, 12.97], [4.41, 11.47, 3.89], [0.48, 4.94, 7.68], [15.11, 10.32, 10.55], [1.69, 8.3, 12.88], [5.17, 8.34, 12.28], [11.41, 8.89, 10.2], [1.1, 12.34, 5.84], [7.72, 11.7, 1.33], [11.73, 1.89, 7.87], [3.07, 12.03, 12.64], [10.85, 5.48, 3.56], [7.11, 14.23, 4.72], [4.86, 13.82, 0.71], [10.24, 9.78, 3.6], [6.4, 14.19, 12.47], [7.86, 0.91, 1.26], [1.78, 0.28, 14.67], [8.25, 10.73, 12.84], [1.39, 13.16, 2.12], [3.65, 0.16, 4.03], [13.51, 11.32, 3.3], [1.2, 1.07, 6.59], [9.56, 0.11, 10.4], [14.87, 2.26, 9.86], [9.12, 6.96, 12.08], [4.97, 2.06, 14.43], [3.97, 3.51, 2.1], [0.71, 8.7, 6.81], [13.55, 14.21, 0.16], [13.68, 3.5, 4.85], [3.34, 14.9, 9.59], [2.47, 2.36, 11.84], [14.79, 3.57, 13.84], [11.9, 1.97, 1.18], [0.19, 14.18, 11.77], [13.84, 13.99, 8.52], [9.05, 8.02, 0.44], [1.57, 5.69, 4.23], [11.36, 10.85, 15.18], [12.94, 10.66, 7.26], [3.88, 9.89, 7.53], [13.4, 7.66, 4.95], [1.09, 6.1, 0.59], [15.13, 11.0, 14.66], [13.08, 7.83, 1.37], [12.17, 12.42, 11.86], [11.96, 4.69, 10.92], [11.83, 5.66, 7.49], [9.31, 12.0, 9.46]], "Mg": [[4.16, 6.89, 1.95], [3.74, 8.26, 4.75], [4.3, 13.33, 6.85], [7.8, 9.0, 9.65], [2.02, 12.0, 9.12]], "P": [[3.17, 9.85, 10.66], [2.18, 3.18, 14.98], [5.02, 3.99, 12.44], [3.66, 7.25, 14.66]], "Zr": [[2.08, 7.69, 9.65], [8.15, 6.11, 5.42], [6.7, 5.14, 10.77], [0.63, 5.45, 11.09], [3.28, 3.08, 8.45], [5.27, 5.49, 4.72], [3.55, 5.16, 10.37], [9.06, 3.79, 6.57], [6.13, 4.51, 7.66], [8.65, 3.28, 9.36], [6.26, 7.59, 6.66], [3.51, 6.13, 7.21], [6.75, 14.36, 8.45], [8.53, 6.14, 8.54], [5.32, 7.29, 9.29], [5.43, 1.33, 7.25], [14.34, 7.22, 9.64], [3.67, 3.37, 5.74], [2.92, 5.13, 13.4], [8.48, 0.95, 7.25]]}}, "density": {"method": "The volume that VASP's r²SCAN gave after the learned potential's quench.", "known_error": "Against 31 measured amorphous metals it was 3% high on average, and its root-mean-square error in a change was 9%.", "g_per_cm3": 2.25}, "resistivity": {"method": "Calculated by the Kubo–Greenwood formula, in r²SCAN without spin, by our plane-wave PAW DFT code, at 500 eV on a shifted 3×3×3 mesh. The formula's delta function is broadened to a half-width of 0.1 eV at 1/e of its height. The conductivity is averaged over the axes. The structure is VASP's relaxed one, with no thermal motion, so the temperature enters only by the Fermi function. Spin–orbit coupling, localisation beyond the cell, and a real sample's impurities, voids and surfaces are left out.", "known_error": "It narrowly missed our bar on 93 measured amorphous metals with under 40% of Mn, Fe and Co. It was about 10% low on average, and the root-mean-square error of the logarithm was 26% (32% among films), against 53% for one constant. By a split made afterwards, the 71 that are based on transition metals give 21% against 28%, with 83% of clearly different pairs in the right order, where our bar is 85%. All ten that measure over 300 µΩ cm came out at 0.4 to 0.7 of that. Only one of the 93 held nitrogen, and none was a boride or phosphide of an early transition metal.", "at_300_k_microohm_cm": 133.0, "at_other_broadenings_microohm_cm": {"0.05 eV": 131.0, "0.2 eV": 138.0, "0.4 eV": 166.0}, "notes_on_the_results": {"cautions": ["Among the checked alloys that were calculated at 100 to 200 µΩ cm, one constant did as well as this method (22%), so a small difference from another such alloy may not be real."]}}, "density_of_states": {"method": "Our sums over the same levels, in r²SCAN without spin, by our plane-wave PAW DFT code, each broadened by exp(−x²/s²) with s = 0.15 eV, and counting both spins.", "known_error": "It wasn't checked against measurements. A measured Sommerfeld coefficient is larger than the bare one, by the electrons' coupling to vibrations and spins.", "at_the_fermi_level_per_ev_and_atom": 1.0}, "notes_on_the_results": {"caution": ["Some or all of this alloy's cells have partly unmixed, into domains about as wide as a cell. So the values can depend on the cell's size, and needn't be a uniform glass's."]}, "run_times": ["r²SCAN ground state and Kubo–Greenwood sums in our DFT code (98 atoms): 605 s on 16 vCPUs (AMD EPYC)."]}